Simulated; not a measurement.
{"formula": "Ba2NiWO6", "space_group": "Fm-3m", "property": "surface energy and band edges", "of": {"face": "(1 0 0)", "termination": "half a plane of Ba, with O at 0.09 Å beneath it as cut"}, "method": {"name": "r²SCAN+U (U = 2.4 eV on Ni and 3 eV on W) on a slab", "program": "dft", "known_error": "Magnets with a gap are untested, and on ten faces of other crystals ionisation energies were on average 0.8 eV too low in r²SCAN and 0.4 eV off in HSE06, and up to 1.7 and 1.1 too low. No slab in those tests had a U."}, "notes": ["The slab was started in the crystal's magnetic order, and no other was tried at the face.", "The band edges are the crystal's own, and leave out the face's states in the gap.", "The moments are sizes, for each element's outermost atoms, however deep those lie. Each is within a sphere whose radius is about 0.4 of its atom's shortest bond, so a change in that bond at the face changes the value by that alone.", "The cut leaves half of one plane on each side, and a face that ends in a whole plane can have very different values.", "The cut breaks 36.7 Ba–O (2.86 Å) and 6.1 Ni–O (2.11 Å) bonds per nm², for the two new faces together.", "With a U, the d or f electrons at a face may have several states, and no other was sought.", "The slab is bare and stoichiometric. A learned potential (PET-OMat) chose its cut and starting positions, from which r²SCAN+U relaxed it, with its middle held. A reconstruction may have been missed.", "The values leave out spin–orbit coupling.", "The remaining notes are on the crystal's structure and ground state.", "In our tests on oxides of divalent Mn or Ni, the gap in r²SCAN with a U was mostly too narrow, by up to 1.8 eV.", "r²SCAN+U can choose the wrong magnetic order, or give one to a crystal that really has none."], "caution": "Some of these results are doubtful; see the notes after them.", "structure": {"cell": {"a": 8.087}, "sites": [["Ba", "8c", 0.25, 0.25, 0.25], ["Ni", "4a", 0, 0, 0], ["W", "4b", 0.5, 0.5, 0.5], ["O", "24e", 0.2615, 0, 0]], "relaxed_in": "r²SCAN+U (U = 2.4 eV on Ni and 3 eV on W)", "starting_structure": "a measured one from the Crystallography Open Database", "slab": {"atoms": 100, "thickness_A": 20.2, "surface_cell": {"a": 5.72, "b": 11.44, "gamma": 90.0}}}, "values": {"surface_energy_J_per_m2": 1.24, "ionisation_energy_eV": 3.99, "electron_affinity_eV": 0.34, "gap_at_face_eV": 2.79, "filled_surface_states_above_valence_top_eV": 0.18, "empty_surface_states_below_conduction_bottom_eV": 0.68, "tensile_surface_stress_averaged_over_directions_N_per_m": 2.5, "outer_atoms_move_out_from_slab_middle_A": {"Ba": -0.23}, "moment_within_spheres_of_topmost_atoms_μB": {"Ni": 1.66}, "their_moment_within_spheres_in_the_crystal_μB": {"Ni": 1.73}}, "ground_state": {"method": "r²SCAN+U", "program": "dft", "energy_above_hull_meV_per_atom": 0, "magnetic_order": "antiferromagnetic"}, "notes_on_the_results": {"notes": ["The lowest of the face's empty states lies only 1.02 eV under the vacuum level, and so may reach well outside the face.", "A calculation of the band edges in HSE06 failed.", "Another cut of this face gives 1.25 J/m², as the mean of its two sides."]}, "run_times": {"this_property": ["The learned potential PET-OMat, first guess at the structure, which DFT may not use (20 atoms): 12 s on 4 vCPUs (AMD EPYC).", "The learned potential PET-OMat, screening and relaxations of candidate slabs, 4 runs: from 82 s (at most 96 atoms, 1 face) to 4.5 min (at most 200 atoms, 2 faces) on 16 vCPUs, summing to 10 min.", "r²SCAN+U relaxation in a fixed cell, 8 runs (spin-polarised, cell with vacuum): from 69 s (60 atoms, 6 k-points, 5 steps) to 3.4 min (100 atoms, 6 k-points, 5 steps) on 16 vCPUs (AMD EPYC), summing to 18 min.", "r²SCAN+U single point, 14 runs (spin-polarised): from 28 s (40 atoms, 36 k-points) to 2.9 min (100 atoms, 8 k-points, cell with vacuum) on 16 vCPUs, summing to 22 min.", "r²SCAN+U single point, 2 runs (20 atoms, spin-polarised): 49 s (81 k-points) and 56 s (48 k-points) on 4 vCPUs (AMD EPYC).", "r²SCAN+U single point with band energies, 4 runs (spin-polarised, cell with vacuum): from 4.3 min to 5.8 min (both of those: 100 atoms, 8 k-points, bands at 18 k-points) on 16 vCPUs (AMD EPYC), summing to 21 min.", "r²SCAN+U single point with band energies, 2 runs (20 atoms, bands at 1 k-point, spin-polarised): 17 s (25 k-points) and 22 s (32 k-points) on 4 vCPUs (AMD EPYC).", "HSE06 single point with band energies (20 atoms, 25 k-points, bands at 2 k-points, spin-polarised): 43 s on 16 vCPUs (AMD EPYC).", "HSE06 single point, 2 runs (80 atoms, spin-polarised, cell with vacuum): 96 min (6 k-points) and 2.4 h (4 k-points) on 32 vCPUs (AMD EPYC).", "HSE06 single point, unfinished, 2 runs (60 atoms, 6 k-points, spin-polarised, cell with vacuum): 5.0 h each on 16 vCPUs (AMD EPYC).", "Together these used 308 vCPU-hours.", "These runs were for 4 cuts of its faces together."]}}